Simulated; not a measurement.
{"formula": "Mn3O5", "space_group": "P-1", "property": "band gap", "method": {"name": "HSE06, without phonons or spin–orbit coupling", "program": "dft", "known_error": "In our tests on 44 magnetic insulators of 3d metals, HSE06 missed the measured gap, mostly an edge of absorption, by 0.7 eV on average, and was usually too wide."}, "notes": ["The least direct gap is taken within one spin.", "HSE06 can hold up moments and open a false gap in a compound that is really a metal, as many with one d electron or a mixed valence are.", "Coordinates of k are in the reciprocal axes of the conventional cell.", "The remaining notes are on the crystal's structure and ground state.", "r²SCAN+U can choose the wrong magnetic order, or give one to a crystal that really has none."], "caution": "The crystal's structure or ground state is in some doubt; see the notes after the results.", "structure": {"cell": {"a": 5.017, "b": 5.43, "c": 7.297, "alpha": 108.8, "beta": 93.47, "gamma": 115.31}, "sites": [["Mn", "1a", 0, 0, 0], ["Mn", "1b", 0, 0, 0.5], ["Mn", "2i", 0.3713, 0.7635, 0.2885], ["Mn", "2i", 0.3734, 0.7326, 0.7822], ["O", "2i", 0.0199, 0.3678, 0.6571], ["O", "2i", 0.2122, 0.9975, 0.7348], ["O", "2i", 0.2684, 0.8572, 0.0686], ["O", "2i", 0.3406, 0.3928, 0.1555], ["O", "2i", 0.4059, 0.1644, 0.4551]], "relaxed_in": "r²SCAN+U (U = 1.7 eV on Mn)", "starting_structure": "a guess, made by putting other elements into another crystal's structure, and relaxing or resizing it with learned potentials"}, "values": {"gap_type": "indirect", "valence_top_at": "Γ", "conduction_bottom_at": "zone-boundary point k = (0.5, 0, −0.5)", "least_direct_gap_at": "Γ", "sizes_of_the_largest_moments_within_atomic_spheres_μB": {"Mn": 3.42}}, "ground_state": {"method": "r²SCAN+U", "program": "dft", "energy_above_hull_meV_per_atom": 38, "band_gap_eV": 0.0, "magnetic_order": "ferromagnetic", "kind_of_order_is_decided_in_this_method": false}, "notes_on_the_results": {"notes": ["Both edges belong to the majority spin.", "The remaining notes are on the crystal's structure and ground state.", "The crystal's relaxation began in space group C2/c with 16 atoms in the primitive cell, and didn't keep that symmetry.", "The magnetic order is undecided, since the lowest states are too close to rank with confidence.", "The crystal comes out as a metal with its U, which suits insulators: a U favours moments, and an order of charges or orbitals that would open a gap can be missed."]}, "run_times": {"this_property": ["HSE06 single point with band energies, 3 runs (16 atoms, 112 k-points, spin-polarised): from 2.0 min (bands at 14 k-points) to 3.3 min (bands at 7 k-points) on 16 vCPUs, summing to 8.2 min.", "PBEsol+U single point, 6 runs (16 atoms, 18 k-points, spin-polarised): 11 to 16 s each on 4 vCPUs (Intel Xeon), summing to 90 s.", "PBEsol+U search for the lowest filling of the orbitals (16 atoms, 18 k-points, spin-polarised, light settings): 25 s on 4 vCPUs (Intel Xeon).", "Together these used 2.3 vCPU-hours."]}}